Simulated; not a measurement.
{"formula": "MgB9N", "space_group": "R-3m", "property": "electronic permittivity and Born charges", "method": {"name": "HSE06 perturbation theory, with the ions held, on the structure from r²SCAN", "program": "dft", "known_error": "In our tests of HSE06 on 19 crystals without moments, the electronic permittivity was typically 2% from the measured one, and at worst 35% too low."}, "notes": ["The indices and the reflectance, at normal incidence, hold well below the gap and above the vibrations, and the polarisability is by Clausius and Mossotti's relation. A single permittivity is a mean over directions, and the single index and the reflectance follow from the mean electronic permittivity. The principal indices are listed lowest first, and the birefringence is their spread.", "Tensors have x along a and y in the plane of a and b, and a Born tensor is that of the atom at its site's listed position, with a row for each direction of the field. An element's sites are numbered in the structure's order.", "The structure's stability wasn't tested in HSE06.", "The remaining notes are on the crystal's structure and ground state.", "The gap in r²SCAN is typically 20 to 30% too narrow, by our tests."], "values": {"electronic_permittivity": 6.63, "refractive_index": 2.58, "principal_refractive_indices": [2.547, 2.547, 2.632], "birefringence": 0.085, "reflectance_below_the_gap": 0.194, "electronic_polarisability_Å3_per_formula_unit": 13.5, "electronic_permittivity_tensor": [[6.49, 0, 0], [0, 6.49, 0], [0, 0, 6.93]], "born_charges_e": [{"site": "Mg", "mean": 2.67, "tensor": [[2.7, 0, 0], [0, 2.7, 0], [0, 0, 2.62]]}, {"site": "B1", "mean": -0.45, "tensor": [[-0.6, 0.06, 0.38], [0.06, -0.53, -0.22], [0.31, -0.18, -0.22]]}, {"site": "B2", "mean": -0.3, "tensor": [[-0.13, -0.19, 0.14], [-0.19, -0.35, -0.08], [0.16, -0.09, -0.44]]}, {"site": "B3", "mean": 0.57, "tensor": [[1.16, -0.7, -0.18], [-0.7, 0.36, 0.1], [-0.05, 0.03, 0.19]]}, {"site": "N", "mean": -2.12, "tensor": [[-2.57, 0, 0], [0, -2.57, 0], [0, 0, -1.23]]}]}, "structure": {"cell": {"a": 5.478, "c": 19.987}, "sites": [["Mg", "6c", 0, 0, 0.1959], ["B", "18h", 0.1059, 0.8941, 0.5361], ["B", "18h", 0.1078, 0.8922, 0.0676], ["B", "18h", 0.1562, 0.8438, 0.6827], ["N", "6c", 0, 0, 0.3004]], "relaxed_in": "r²SCAN", "starting_structure": "a measured one from the Crystallography Open Database"}, "ground_state": {"method": "r²SCAN", "program": "dft", "energy_above_hull_meV_per_atom": 0, "magnetic_order": "none"}, "notes_on_the_results": {"notes": ["The field's k-mesh was a little too coarse. So the response is corrected by two thirds of the change that r²SCAN shows from that mesh to a converged one, since HSE06's electronic permittivity changed by about that share in our tests. Uncorrected, its mean is 6.47."]}, "run_times": {"this_property": ["HSE06 single point (22 atoms, 25 k-points): 45 s on 16 vCPUs (Intel Xeon).", "HSE06 DFPT permittivity and Born charges with their ground state (22 atoms, 25 k-points): 3.2 min on 16 vCPUs (AMD EPYC).", "r²SCAN DFPT permittivity and Born charges with their ground state, 2 runs (22 atoms): 10 s (25 k-points) and 63 s (108 k-points, 144-point k-mesh for the field's response in a reduced basis) on 16 vCPUs (AMD EPYC).", "Together these used 83 vCPU-minutes."]}}